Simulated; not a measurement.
{"formula": "Na6CrH8", "space_group": "Fm-3m", "property": "band gap", "method": {"name": "HSE06, without phonons or spin–orbit coupling", "program": "dft", "known_error": "In our tests HSE06 and r²SCAN disagreed on which magnets are half-metals, as on Co₂MnSi and Co₂FeSi, and we have no test of one spin's gap against measurement."}, "notes": ["The run keeps the crystal's symmetry, so it could miss a gap that needs orbitals or charges to order.", "HSE06 exaggerates a metal's splitting of the spins, and can make a half-metal of one that really has no such gap, or no moments.", "The remaining notes are on the crystal's structure and ground state.", "r²SCAN can give a metal moments that are too large, or that the real one lacks, and can choose the wrong order.", "r²SCAN puts the magnetic metals Cr, Fe and Co too low in energy beside many of their compounds, so this crystal's energy above the hull may be too high."], "caution": "The crystal's structure or ground state is in some doubt; see the notes after the results.", "structure": {"cell": {"a": 9.355}, "sites": [["Na", "24d", 0, 0.25, 0.25], ["Cr", "4a", 0, 0, 0], ["H", "8c", 0.25, 0.25, 0.25], ["H", "24e", 0.1925, 0, 0]], "relaxed_in": "r²SCAN", "starting_structure": "a calculated one, made by putting other elements into a structure from the Materials Project or the Crystallography Open Database and relaxing it with the learned potential PET-OMat"}, "values": {"band_gap_eV": 0.0, "gap_of_one_spin_eV": 4.8}, "ground_state": {"method": "r²SCAN", "program": "dft", "energy_above_hull_meV_per_atom": 45, "band_gap_eV": 0.0, "magnetic_order": "ferromagnetic"}, "notes_on_the_results": {"notes": ["The valence and conduction bands overlap, by at least 0.15 eV.", "It is a half-metal in HSE06: the minority spin has a gap of 4.80 eV, with the Fermi level about 4.5 eV above the gap's lower edge.", "In r²SCAN it is a half-metal too.", "The remaining notes are on the crystal's structure and ground state.", "The ground state's bands, in r²SCAN, touch or overlap only slightly, and that functional can close a real gap."]}, "run_times": {"this_property": ["HSE06 single point with band energies (15 atoms, 4×4×4 k-mesh, bands at 2 k-points, spin-polarised): 44 s on 16 vCPUs (Intel Xeon).", "PBEsol+U single point, 6 runs (15 atoms, 16 k-points, spin-polarised): 4 to 9 s each on 4 vCPUs (Intel Xeon), summing to 40 s.", "PBEsol+U search for the lowest filling of the orbitals (15 atoms, 16 k-points, spin-polarised, light settings): 29 s on 4 vCPUs (Intel Xeon).", "HSE06 single point (15 atoms, 4×4×4 k-mesh, spin-polarised): 32 s on 16 vCPUs (Intel Xeon).", "Together these used 25 vCPU-minutes."]}}